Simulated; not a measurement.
{"formula": "ScSe2", "space_group": "C2/m", "property": "point defect", "of": {"defect": "Sb on Se's site", "site": ["Se", "4i", 0.459, 0, 0.7884]}, "method": {"name": "HSE06 supercell at one k-point, with the atoms held where r²SCAN left them after a search in PBEsol, and corrected for its size", "program": "VASP 6.6.1, with our DFT code for the band gap and the permittivities, and pydefect 0.10.1 for the correction"}, "caution": "Some of these results are doubtful; see the notes after them.", "structure": {"cell": {"a": 14.258, "b": 3.891, "c": 5.368, "beta": 99.61}, "sites": [["Sc", "4i", 0.1761, 0, 0.2168], ["Se", "4i", 0.1872, 0, 0.7228], ["Se", "4i", 0.459, 0, 0.7884]], "relaxed_in": "r²SCAN", "starting_structure": "a calculated one from the Alexandria database"}, "values": {"host_band_gap_eV": 0.9}, "ground_state": {"method": "r²SCAN", "program": "our DFT code", "energy_above_hull_meV_per_atom": 58, "magnetic_order": "none"}, "notes_on_the_results": {"notes": ["Charges from +3 to −1 were calculated, in a supercell of 48 atoms whose images lie 9.5 Å apart. There, at one mean-value k-point, away from Γ, VASP relaxed 18 defect structures with PBEsol, and then, with r²SCAN, the best at each charge that the defect held. A relaxation stops, often at its first step in the second functional, once it is predicted to gain under 4 meV more in the first or 8 meV in the second, and that gain is counted. One that runs out of steps may have up to 50 meV left. The size correction (after Kumagai and Oba) uses a static permittivity of 12 to 24 by axis. Of two sites it is on the one that is lowest at a charge of −1, by 1.28 eV in PBEsol. Its other charges were started only there, and on another site its levels may differ.", "VASP then ran HSE06 on three of the defect's structures and on the perfect cell, with the atoms held. Those are the states that were stable in r²SCAN or might become so, and the hybrid hasn't tested any other charge. The valence-band top is the perfect cell's highest level, moved by r²SCAN's step from its k-point to the true top, and the gap of 0.9 eV is HSE06's by our DFT code.", "As the Fermi level rises through the gap, the defect's charge seems to go from +3 to +1, then −1. (+3/+1) isn't settled: at a charge of +2, its electron might trap itself in so polar a crystal, and no distortion that would trap it was calculated. Whatever that state's energy, the charges +3 and +1 cross 0.35 eV above the valence-band top and 0.55 eV below the conduction-band bottom. The charge of +1 may not be stable at all, since the state at a charge of +2 may lie lower. (+1/−1) isn't settled: at a charge of 0, a further electron may well be held like the one before it, but this method can't show by how much. Whatever that state's energy, the charges +1 and −1 cross 0.51 eV above the valence-band top and 0.39 eV below the conduction-band bottom, so the donor level is at least that deep. The charge of −1 may not be stable at all, since the state at a charge of 0 may lie lower.", "Counting from the valence-band top, the study from r²SCAN's energies, in the same gap, has (+3/+1) unsettled at 0.21 eV; (+1/−1) unsettled at 0.40 eV.", "At a charge of −1, it has 2 Se at 2.59 Å and 2 Sc at 2.95 Å, where Se had 1 Se at 2.38 Å and 2 Sc at 2.73 Å, and lies 0.4 Å off the site. At a charge of +1, with two unpaired electrons and 46% of the atoms' spin on one Sb, it has 1 Se at 2.55 Å and 2 Sc at 3.09 Å, where Se had 1 Se at 2.38 Å and 2 Sc at 2.73 Å, and lies 0.4 Å off the site. At a charge of +3, it has 6 Se at 2.71 to 3.13 Å, where Se had 1 Se at 2.38 Å and 2 Sc at 2.73 Å (of which 2 Sc are now 3.38 to 4.41 Å away), and lies 2.0 Å off the site, and one Se atom has moved 1.2 Å towards the defect's site.", "Not every starting structure settled in the search for a distortion that traps a hole at a charge of −1, so a lower state at a charge of 0 may have been missed.", "Each charge's spin was chosen at a k-point that splits degenerate levels, and in PBEsol unless another came close there, so a higher one may be the true one. At a charge of +3 it has moved so far that it is really an interstitial beside a vacancy. Only the nearest neighbours are listed, so longer bonds may be left out.", "In r²SCAN another spin lay about as low at a charge of +1. The hybrid wasn't run with that spin, so such a charge may be more stable than it seems here.", "The remaining notes are on the crystal's structure and ground state.", "In r²SCAN, a gap as narrow as this crystal's is often half the real one, or less."], "on_the_method": {"known_error": "Only two deep acceptors' levels were checked, which were 0.06 and 0.13 eV deeper than measured."}}, "run_times": {"this_property": ["Our DFT code, r²SCAN single point (6 atoms, 72 k-points): 6 s on 4 vCPUs (AMD EPYC).", "Our DFT code, HSE06 single point with band energies (6 atoms, 135 k-points, bands at 6 k-points): 2.0 min on 16 vCPUs (AMD EPYC).", "Our DFT code, r²SCAN single point with band energies (6 atoms, 144 k-points, bands at 4 k-points): 7 s on 4 vCPUs (AMD EPYC).", "Our DFT code, r²SCAN DFPT Γ-point phonons, permittivity and Born charges with their ground state (6 atoms, 162 k-points, further k-points of its own for the field's response): 33 s on 16 vCPUs (AMD EPYC).", "pydefect, finite-size charge corrections, 23 runs: 2 to 3 s each on 4 vCPUs (AMD EPYC), summing to 55 s.", "Its runs, timed or not, include those on the perfect crystal, and the semilocal search for the defect's structures."]}}